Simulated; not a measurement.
{"formula": "TiSe", "space_group": "P6_3/mmc", "property": "phonon-limited electrical resistivity", "method": {"name": "An attempt at harmonic phonons and their coupling to the electrons by linear response in r²SCAN, without spin–orbit coupling", "program": "dft", "known_error": "In our tests, several metals that have been made had an imaginary phonon in PBEsol, and of the 48 that didn't, three had one in r²SCAN."}, "notes": ["The run wasn't on the structure given, but on the one to which it relaxes again in r²SCAN without moments.", "The remaining notes are on the crystal's structure and ground state.", "A real form can lie above another if it is made at high pressure or temperature. DFT can also misrank two forms, as r²SCAN puts rutile above anatase, and hcp Co above bcc.", "A non-collinear magnetic order, of which none was calculated, may be lower.", "Without a U, r²SCAN can turn an insulating sulfide or selenide with moments into a metal, as r²SCAN did GaV₄S₈ in our tests, though most such metals had no gap in HSE06 either."], "caution": "The crystal's structure or ground state is in some doubt; see the notes after the results.", "structure": {"cell": {"a": 3.549, "c": 6.62}, "sites": [["Ti", "2a", 0, 0, 0], ["Se", "2c", "1/3", "2/3", 0.25]], "relaxed_in": "r²SCAN", "starting_structure": "a measured one from the Crystallography Open Database"}, "values": {"resistivity_300K_microohm_cm": null}, "ground_state": {"method": "r²SCAN", "program": "dft", "energy_above_hull_meV_per_atom": 34, "magnetic_order": "antiferromagnetic"}, "notes_on_the_results": {"notes": ["No value is given. The ground state has moments, which a run in PBEsol didn't keep, and this calculation is of the crystal without them.", "In r²SCAN it has an imaginary harmonic phonon, of 7.0i meV at q = (0.5, 0, 0) in the reciprocal axes of the cell that is given. The crystal may distort, or be held by its atoms' own motion, or the functional may be wrong. In that phonon, Ti has 81% of the atoms' mean square displacement and Se 19%. That displacement is 80% in the plane of a and b and 20% along c. Of the mean square motion between Ti and its nearest neighbours (Se), 5% is along the bonds and the rest across them. The run stops at the first phonon past about 2.5i meV, so any that it hadn't reached may be more strongly imaginary.", "The remaining notes are on the crystal's structure and ground state.", "Its volume ends 6% larger and its cell's c ends 6% longer than in the measured structure from which it began, which is beyond the usual error.", "The crystal lies 34 meV per atom above another structure of this formula, one built by analogy with a form of TiS, in space group P-6m2.", "Only some starts reach its moments, and DFT often gives such a metal moments that the real one lacks, so this one's may not be real.", "In its magnetic order, a distortion strains the crystal by up to 0.4%, which is averaged out in the structure that is given."]}, "run_times": {"this_property": ["r²SCAN single point (4 atoms, 196 k-points): 6 s on 4 vCPUs (AMD EPYC).", "r²SCAN relaxation (4 atoms, 726 k-points, 6 steps): 13 s on 4 vCPUs (AMD EPYC).", "r²SCAN relaxation (4 atoms, 3,610 k-points, 3 steps): 7 s on 16 vCPUs (AMD EPYC).", "r²SCAN DFPT electron–phonon coupling with its ground state, Boltzmann resistivity and Eliashberg equations, stopped early after an imaginary phonon (4 atoms, 256 k-points, 32-point q-mesh): 3.5 min on 16 vCPUs (AMD EPYC).", "Together these used 59 vCPU-minutes."]}}